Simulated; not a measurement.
{"subject": "Segregation of F to the coincidence interface of Cu(111) with Si-terminated 3C-SiC(111)", "series": ["Guests at the coincidence interface of Cu(111) with Si-terminated 3C-SiC(111), in which the guest changes", "F at the interfaces of Cu (fcc), in which the other material or the faces that meet changes"], "method": "Plane-wave PAW r²SCAN, at a cutoff of 570 eV, with no spin–orbit coupling, zero-point energy or entropy. The periodic cell has 163 sites and one guest for every 0.72 nm² of the interface, 9.1 Å from its images. Its size is fixed, and its second interface, whose atoms are held, is 14.4 Å away across the Cu. The learned potential PET-MAD proposed forms at the interface from 68 starts. r²SCAN relaxed 7 of those forms, mostly the likeliest to be lowest. The perfect crystal, in a cell of 108 sites, was searched likewise. The starts had the guest both on sites and in holes, and an atom that it replaces goes to the perfect crystal. A guest beside a vacancy wasn't tried, and a large one may lie lower there. Nor was it tried on the sites of the SiC or inside that, where it may lie lower. Relaxations ran to 0.015 eV/Å, looser than the program's default, on 6 k-points with a Gaussian smearing of 0.25 eV. Each energy is a single point on 34 k-points, at a smearing of 0.15 eV, with a search for lower electronic states, extrapolated to no smearing. In those the program solves a few k-points and interpolates to the rest, which isn't its default, and the search's trials take a coarser mesh. The other cells' meshes are about as dense. The other methods are such single points on r²SCAN's lowest structures, scaled to their own volume of Cu: PBEsol (510 eV, lengths × 0.9964) and RPBE (510 eV, lengths × 1.0269). Neighbours are an element's atoms up to 1.25 times as far as its nearest. A segregation energy is a form's energy less that of the guest's lowest form in the perfect crystal, so a negative one means that the interface binds it. Whether the guest would dissolve or precipitate isn't tested.", "known_errors": "In our tests on 6 cases at interfaces, twice the area moved the lowest segregation energy by 0.04 eV on average (8% of the mean size, and at most 0.11 eV), and the change in the work of separation by 0.07 eV on average (8% of the mean size, and at most 0.18 eV). Harder searches on other potentials found a form over 0.05 eV lower, in the bulk or at the interface, in none of 20 random cases, and on the faces in 4 of 20. None of those tests had a compound wire or SiO2. ", "lab_check": "Too few measurements could be compared to pass or fail our segregation energies at interfaces. Against the only one, a loosely measured enthalpy at Al's interface with Al₂O₃, r²SCAN bound the guest too weakly, by 57% of the measured size.", "clean_interface": {"method": "r²SCAN", "surface_cells_of_wire_and_partner": [13, 9], "angle_between_their_shortest_lattice_vectors_deg": 13.9, "wire_strain_percent": 0, "partner_principal_strains_percent": [-1.4, -1.4], "wire_thickness_A": 14.4, "partner_thickness_A": 10.3, "wire_atoms_in_a_full_layer": 13, "wire_atoms_added_at_the_interface": 0, "wires_outer_layers": [{"atoms": 13, "spacing_from_the_partners_first_layer_A": 2.2}], "pairs_across_the_interface": {"Cu-C": {"shortest_A": 2.81}, "Cu-Si": {"shortest_A": 2.33, "within_2.92_A": {"pairs_per_nm2": 26.4, "mean_A": 2.55}}}, "work_of_separation_J_m2": 3.3, "work_of_parting_one_layer_within_the_wire_J_m2": 2.95, "found_by": "learned potentials' searches over translations and the number of the wire's atoms, with the lowest forms relaxed in r²SCAN. The orientation and termination were chosen, and the interface was kept sharp."}, "in_the_perfect_crystal": [{"form": "in place of Cu", "r²SCAN": {"site_without_the_guest": {"neighbours": "12 Cu at a mean 2.53 Å", "Voronoi_volume_A3": 11.4}, "guest_off_that_site_A": 0.41, "guest_to_neighbours_A": {"Cu": [2.27, 2.3, 2.31, 2.34, 2.56, 2.56, 2.62, 2.62, 2.81, 2.83, 2.84]}, "guest_Voronoi_volume_A3": 11.7, "largest_move_of_the_host_A": 0.05, "guest_Bader_charge_e": -0.75}}, {"form": "interstitial", "r²SCAN": {"nearest_site_of_the_clean_cell_A": 1.54, "guest_to_neighbours_A": {"Cu": [1.92, 1.92, 1.93, 1.93]}, "guest_Voronoi_volume_A3": 9.8, "largest_move_of_the_host_A": 0.38, "guest_Bader_charge_e": -0.76, "above_the_lowest_eV": 0.9}}], "at_the_interface": [{"form": "in place of Cu, 0.4 Å from the plane", "such_places_per_nm2": 1.39, "r²SCAN": {"site_without_the_guest": {"neighbours": "1 Si at a mean 2.33 Å and 9 Cu at a mean 2.52 Å", "Voronoi_volume_A3": 11.9}, "guest_off_that_site_A": 0.84, "guest_to_neighbours_A": {"Si": [1.64]}, "guest_Voronoi_volume_A3": 13.6, "largest_move_of_the_host_A": 0.16, "guest_Bader_charge_e": -0.92, "segregation_energy_eV": -2.4}}, {"form": "in place of Cu, 0.4 Å from the plane", "such_places_per_nm2": 4.17, "r²SCAN": {"site_without_the_guest": {"neighbours": "1 Si at a mean 2.38 Å, 9 Cu at a mean 2.53 Å and 3 C at a mean 3.47 Å", "Voronoi_volume_A3": 12.3}, "guest_off_that_site_A": 1.05, "guest_to_neighbours_A": {"Si": [1.65], "Cu": [2.27, 2.51, 2.58]}, "guest_Voronoi_volume_A3": 13.4, "largest_move_of_the_host_A": 0.38, "guest_Bader_charge_e": -0.91, "segregation_energy_eV": -2.23}}, {"form": "in place of Cu, 0.4 Å from the plane", "such_places_per_nm2": 4.17, "r²SCAN": {"site_without_the_guest": {"neighbours": "1 Si at a mean 2.39 Å, 9 Cu at a mean 2.53 Å and 4 C at a mean 3.61 Å", "Voronoi_volume_A3": 12.3}, "guest_off_that_site_A": 1.05, "guest_to_neighbours_A": {"Si": [1.65]}, "guest_Voronoi_volume_A3": 13.5, "largest_move_of_the_host_A": 0.46, "guest_Bader_charge_e": -0.92, "segregation_energy_eV": -2.23}}, {"form": "in place of Cu, 0.3 Å from the plane (the roomiest site)", "such_places_per_nm2": 4.17, "r²SCAN": {"site_without_the_guest": {"neighbours": "9 Cu at a mean 2.54 Å, 3 Si at a mean 2.83 Å and 3 C at a mean 3.37 Å", "Voronoi_volume_A3": 12.4}, "guest_off_that_site_A": 1.43, "guest_to_neighbours_A": {"Si": [1.66], "Cu": [2.18, 2.21]}, "guest_Voronoi_volume_A3": 13.3, "largest_move_of_the_host_A": 0.53, "guest_Bader_charge_e": -0.91, "segregation_energy_eV": -1.9}}, {"form": "off its site, 0.3 Å from the plane, with one Cu site left empty 1.6 Å away", "such_places_per_nm2": 4.17, "r²SCAN": {"site_without_the_guest": {"neighbours": "9 Cu at a mean 2.56 Å, 3 Si at a mean 2.78 Å and 1 C at a mean 2.81 Å", "Voronoi_volume_A3": 12.4}, "guest_off_that_site_A": 1.56, "guest_to_neighbours_A": {"Si": [1.66], "Cu": [2.08, 2.44, 2.57]}, "guest_Voronoi_volume_A3": 13.3, "largest_move_of_the_host_A": 0.81, "guest_Bader_charge_e": -0.91, "segregation_energy_eV": -1.66}}, {"form": "interstitial, 0.2 Å from the plane", "such_places_per_nm2": 1.39, "r²SCAN": {"nearest_site_of_the_clean_cell_A": 1.27, "guest_to_neighbours_A": {"Si": [1.65], "Cu": [2.08, 2.08, 2.08]}, "guest_Voronoi_volume_A3": 10.7, "largest_move_of_the_host_A": 0.4, "guest_Bader_charge_e": -0.91, "segregation_energy_eV": -1.39}}, {"form": "in place of Cu, 2.9 Å from the plane (the tightest site)", "such_places_per_nm2": 4.17, "r²SCAN": {"site_without_the_guest": {"neighbours": "12 Cu at a mean 2.53 Å", "Voronoi_volume_A3": 11.4}, "guest_off_that_site_A": 0.63, "guest_to_neighbours_A": {"Cu": [2.08, 2.15, 2.35, 2.44, 2.48, 2.53]}, "guest_Voronoi_volume_A3": 11.7, "largest_move_of_the_host_A": 0.13, "guest_Bader_charge_e": -0.76, "segregation_energy_eV": -0.15}}], "lowest_form": {"segregation_energy_eV": {"r²SCAN": -2.4, "PBEsol": -2.19, "RPBE": -2.25}, "agreement": "The methods agree on the sign. In r²SCAN, PBEsol and RPBE the interface binds the guest. They span 0.21 eV, or 9% of the largest."}, "cohesion": {"method": "The cell is parted between its two materials by 13 Å of vacuum, with a dipole correction, and relaxed. The change in the work of separation is the guest's energy on the faces less that in its lowest form at the interface (Rice and Wang's measure), so a positive one strengthens it and a negative one embrittles it. This is ideal brittle parting, with no plasticity, and it matters only as far as the guest gathers there. r²SCAN relaxed 4 of the potential's forms on the faces. The two materials stay joined at the cell's second interface.", "lab_check": "This sort missed its lab check, of the sign of a guest's effect on adhesion. With the guest in the lowest form that counted on either face, r²SCAN (in some cases r²SCAN+rVV10) had the right sign in 12 of 13 cases where it lowers a measured adhesion, and in 6 of 11 where it raises one (3 of 11 before we found values on oxides' faces unsound, and stopped counting them). With the guest kept on the wire's face those were 9 of 13 and 9 of 11. Most of the measurements are loose, and a bare face can be far more reactive than a real one.", "doubts": ["Some of these results are doubtful; see the notes after them."], "with_the_guest_on_the_face_of_the_wire": {"form": "added, 1.4 Å beyond the outermost plane of the face of Cu", "r²SCAN": {"guest_to_neighbours_A": {"Cu": [2.06, 2.06, 2.06]}, "largest_move_of_the_host_A": 0.1, "guest_Bader_charge_e": -0.72, "change_in_work_function_eV": 0.19, "segregation_energy_eV": -2.42}, "change_in_work_of_separation_eV_per_guest": {"r²SCAN": -0.02, "PBEsol": -0.29, "RPBE": 0.03}, "at_this_coverage": {"r²SCAN": {"J_m2": 0.0, "percent_of_the_clean_work": -0.1}}, "agreement": "In PBEsol it lowers the work of this parting, which isn't the easiest. In r²SCAN and RPBE the value is within 0.05 eV of zero. They span 0.32 eV, or 110% of the largest."}, "with_the_guest_on_the_face_of_the_other_material": {"form": "added, 1.6 Å beyond the outermost plane of the face of SiC", "r²SCAN": {"guest_to_neighbours_A": {"Si": [1.6]}, "largest_move_of_the_host_A": 0.02, "guest_Bader_charge_e": -0.89, "change_in_work_function_eV": 0.18, "segregation_energy_eV": -4.99}, "change_in_work_of_separation_eV_per_guest": {"r²SCAN": -2.59, "PBEsol": -2.93, "RPBE": -2.55}, "at_this_coverage": {"r²SCAN": {"J_m2": -0.58, "percent_of_the_clean_work": -17.5}}, "agreement": "The methods agree on the sign. In r²SCAN, PBEsol and RPBE it lowers the work of separation of the interface. They span 0.38 eV, or 13% of the largest."}, "notes_on_the_results": {"doubts": ["In r²SCAN, PBEsol and RPBE, on the faces, the cell without the guest is magnetic, and the guest can change its moments.", "The clean Cu parts more easily within itself, so this isn't where the joint would break, and its own atoms may also gain by staying on the other face."]}}, "structure": {"about": "The lowest form at the interface, relaxed in r²SCAN, in Å, from the guest outwards. The interface is normal to z.", "cell": [[8.849, 2.189, 0.0], [-6.32, 6.568, 0.0], [0.0, 0.0, 24.691]], "atoms": "F 0.00 0.00 0.00; Si 0.00 0.00 1.64; Cu -2.57 -0.07 -0.78; Cu -1.34 2.20 -0.80; Cu -1.20 -2.28 -0.81; Cu 1.25 2.27 -0.78; Cu 1.37 -2.20 -0.79; Cu 2.60 0.08 -0.81; C 1.26 1.23 2.15; C -1.69 0.48 2.15; C 0.43 -1.71 2.15; Cu -1.25 0.72 -2.82; Cu 0.03 -1.45 -2.82; Cu 1.27 0.73 -2.82; Si 2.95 0.73 1.48; Si -2.11 2.19 1.48; Si -0.84 -2.92 1.48; Si 0.82 2.94 1.47; Si 2.14 -2.19 1.47; Si -2.96 -0.76 1.47; Cu -2.48 -1.47 -2.82; Cu 0.00 2.90 -2.82; Cu 2.54 -1.43 -2.82; C -0.85 3.41 2.16; C 3.38 -0.97 2.16; C -2.53 -2.44 2.16; Cu -3.77 2.16 -0.63; Cu 3.80 -2.13 -0.69; Si 1.27 1.23 4.05; Si -1.70 0.48 4.05; Si 0.43 -1.71 4.05; Cu -3.78 0.74 -2.81; Cu 1.27 -3.66 -2.81; Cu 2.55 2.91 -2.80; Cu -2.54 2.93 -2.82; Cu -1.24 -3.68 -2.82; Cu 3.84 0.75 -2.82; C 1.69 -0.48 4.67; C -0.43 1.70 4.67; C -1.26 -1.22 4.67; Cu -1.25 -0.74 -4.88; Cu 0.00 1.46 -4.88; Cu 1.28 -0.72 -4.88; Cu -5.07 0.01 -0.63; C -3.79 2.68 2.15; C -4.64 -0.25 2.15; Cu 5.13 -0.02 -0.69; Si -0.85 3.41 4.05; Si 3.37 -0.97 4.05; Si -2.53 -2.44 4.05; Si 5.06 -1.46 1.47; Si -5.06 1.46 1.50; Cu -2.52 1.46 -4.88; Cu 0.02 -2.92 -4.88; Cu 2.54 1.46 -4.88; C 2.53 2.43 4.67; C -3.37 0.97 4.67; C 0.84 -3.41 4.67; Cu 5.08 -1.46 -2.79; Si -3.79 2.67 4.05; Si -4.64 -0.25 4.05; Cu -3.77 -0.73 -4.87; Cu -2.51 -2.93 -4.87; Cu -1.26 3.65 -4.87; Cu 1.27 3.64 -4.87; Cu 2.54 -2.92 -4.87; Cu 3.81 -0.73 -4.87; C 3.79 -2.67 4.68; C 4.64 0.24 4.68; Cu -6.27 2.21 -0.63; Cu 6.30 -2.23 -0.69; Si -0.42 1.70 6.56; Si 1.69 -0.49 6.56; Si -1.27 -1.22 6.56; Cu 0.01 0.00 -6.93; Cu -5.04 1.46 -4.87; C 0.00 0.00 7.18; C -6.74 1.95 2.15; Cu -2.52 0.00 -6.93; Cu 1.27 2.19 -6.93; Cu -1.26 2.19 -6.93; Cu -1.25 -2.20 -6.93; Cu 1.28 -2.19 -6.94; Cu 2.54 0.00 -6.94; Si 2.53 2.43 6.57; Si -3.37 0.97 6.57; Si 0.84 -3.41 6.57; C 0.84 2.91 7.19; C 2.95 0.72 7.19; C -2.10 2.19 7.19; C 2.10 -2.18 7.19; C -2.94 -0.73 7.19; C -0.85 -2.92 7.19; Si 3.79 -2.67 6.58; Si 4.64 0.24 6.58; Si -6.74 1.95 4.05; Cu -3.78 2.19 -6.93; Cu 3.80 -2.18 -6.94; C 6.74 -1.95 4.68; Cu -5.05 0.00 -6.93; Cu 5.07 0.00 -6.94; C -5.06 1.46 7.19; C 5.06 -1.46 7.21; Si 0.00 0.00 9.08; Cu -1.26 0.73 -8.99; Cu 0.01 -1.46 -8.99; Cu 1.27 0.73 -8.99; Cu -2.51 -1.47 -9.00; Cu -0.01 2.92 -9.00; Cu 2.54 -1.45 -9.00; Si 2.96 0.73 9.10; Si 0.84 2.91 9.10; Si -2.11 2.19 9.10; Si 2.10 -2.19 9.10; Si -0.85 -2.93 9.10; Si -2.94 -0.73 9.10; Si 6.74 -1.95 6.58; Cu -6.31 2.19 -6.93; Cu 6.32 -2.19 -6.94; Cu -3.78 0.73 -8.98; Cu 1.27 -3.64 -8.98; Cu 2.53 2.92 -8.98; Cu -1.26 -3.66 -9.00; Cu -2.53 2.93 -9.00; Cu 3.81 0.73 -9.00; C 1.27 1.20 9.72; C -1.67 0.50 9.72; C 0.40 -1.70 9.72; C -0.84 3.40 9.73; C 3.37 -0.98 9.73; C -2.53 -2.43 9.73; Cu 5.06 -1.46 -9.01; Si -5.06 1.46 9.10; Si 5.06 -1.46 9.12; C -4.63 -0.25 9.67; C -3.80 2.68 9.67; Cu 1.27 -0.71 -11.06; Cu -1.25 -0.74 -11.06; Cu -0.02 1.45 -11.06; Cu -2.54 1.47 -11.05; Cu 2.55 1.46 -11.05; Cu -0.01 -2.94 -11.05; Cu 0.00 0.00 11.54; Cu 2.51 -2.89 -11.06; Cu 1.25 3.62 -11.06; Cu -3.76 -0.73 -11.06; Cu -1.29 3.65 -11.08; Cu 3.81 -0.71 -11.08; Cu -2.52 -2.94 -11.08; Cu 2.57 -0.03 11.54; Cu -1.26 2.24 11.54; Cu -1.31 -2.21 11.54; Cu 1.31 2.08 11.59; Cu 1.15 -2.18 11.59; Cu -2.46 0.09 11.59; C -6.75 1.94 9.67; Cu -5.06 1.46 -11.04; Cu 3.74 -2.14 11.53; Cu -3.83 2.27 11.62; Cu 5.13 0.01 11.53; Cu -4.96 -0.01 11.62; Cu 6.30 -2.26 11.53; Cu -6.38 2.11 11.62"}, "run_times": ["relaxations with the learned potential PET-MAD, which propose the guest's sites, 4 runs (108 to 163 atoms): 140 to 558 s each on 16 vCPUs (AMD EPYC, Intel Xeon).", "r²SCAN relaxation, 5 runs (108 to 109 atoms): 110 to 409 s each on 8 vCPUs (AMD EPYC).", "r²SCAN single point, with a search for lower electronic states, in the DFT code, 5 runs (108 to 164 atoms): 37 to 132 s each on one H100.", "r²SCAN single point, with a search for lower electronic states, in the DFT code (109 atoms): 39 s on one H200.", "PBEsol stresses of the perfect crystal, for its lattice, in the DFT code (1 atoms): 4 s on 16 vCPUs (AMD EPYC).", "PBEsol single point, with a search for lower electronic states, in the DFT code, 6 runs (108 to 164 atoms): 25 to 105 s each on one H100.", "RPBE stresses of the perfect crystal, for its lattice, in the DFT code (1 atoms): 5 s on 16 vCPUs (AMD EPYC).", "RPBE single point, with a search for lower electronic states, in the DFT code, 6 runs (108 to 164 atoms): 25 to 105 s each on one H100.", "r²SCAN relaxation, 17 runs (163 to 164 atoms): 204 to 2,018 s each on 16 vCPUs (AMD EPYC, AMD EPYC 9755, Intel Xeon).", "r²SCAN single point, with a search for lower electronic states, in the DFT code, 8 runs (163 to 164 atoms): 899 to 2,302 s each on 16 vCPUs (AMD EPYC, Intel Xeon).", "PBEsol single point, with a search for lower electronic states, in the DFT code, 2 runs (163 atoms): 424 to 1,032 s each on 16 vCPUs (AMD EPYC, Intel Xeon).", "RPBE single point, with a search for lower electronic states, in the DFT code, 2 runs (163 atoms): 563 to 1,323 s each on 16 vCPUs (Intel Xeon).", "r²SCAN relaxation (163 atoms): 44 s on one H100.", "r²SCAN single point, with a search for lower electronic states, in the DFT code (163 atoms): 1,606 s on 32 vCPUs (AMD EPYC)."]}